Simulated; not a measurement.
{"formula": "Tb3WB7", "space_group": "Cmcm", "property": "optical response and colour of a metal", "method": {"name": "r²SCAN", "program": "our DFT code", "known_error": "In our tests on 21 metals, its reflectance near 633 nm missed the measured one by 4 percentage points in the median, but by 19 to 28 in copper, TiN and AuAl₂, and in an earlier test by 38 in VN."}, "notes": ["The spectrum is that of independent particles, without local fields or spin–orbit coupling. The free electrons' damping isn't calculated, but taken as 0.1 eV. The transitions between bands are smeared by 0.1 eV, and their lifetimes, which would smooth peaks and dips, are left out.", "A reflectance is a flat surface's at normal incidence, and the colour is that of its mirror reflection in daylight. They and ε are means over polarisations. The film is free-standing and has that mean ε, and the sunlight is AM1.5G. The sphere is far smaller than the wavelength, and a value for a range is a mean over photon energy.", "The 4f electrons of Tb are held in the core, so every transition from or to them is missing.", "The lowest plasmon is taken as the first energy at which ε₁ rises through zero with an ε₂ under 2, or under 5 if that zero is sharp. The strongest peak of energy loss can lie far higher. Over 8 eV ε₁ often grazes zero, so the plasmon can be many eV wide, and another zero could have counted. Its energy hasn't been tested against measurement.", "The remaining notes are on the crystal's structure and ground state.", "Tb is calculated as trivalent, with its 4f electrons held in the core, so their moment and levels are left out. Its PAW file is pslibrary's, regenerated with an added f projector that was set by agreement with VASP.", "The ground state's values with spin–orbit coupling are our DFT code's without it, plus the changes that VASP finds in r²SCAN, since our DFT code can't add it with our PAW files that hold 4f electrons in the core."], "structure": {"cell": {"a": 3.476, "b": 16.056, "c": 9.501}, "sites": [["Tb", "4c", 0, 0.2438, 0.25], ["Tb", "8f", 0, 0.1066, 0.5606], ["W", "4c", 0, 0.054, 0.25], ["B", "4c", 0, 0.4575, 0.25], ["B", "8f", 0, 0.2726, 0.5333], ["B", "8f", 0, 0.3653, 0.6474], ["B", "8f", 0, 0.4797, 0.5925]], "relaxed_in": "r²SCAN", "starting_structure": "a calculated one from the Materials Project"}, "values": {"unscreened_plasma_energy_of_free_electrons_eV": 1.58, "least_unscreened_plasma_energy_over_polarisations_eV": 1.43, "polarisation_of_plasmon_and_onset": "along a", "lowest_plasmon_eV": 18.88, "interband_onset_eV": null, "reflectance_percent": {"450 nm": 41, "550 nm": 42, "633 nm": 42, "650 nm": 42}, "permittivity_at_633_nm": {"ε1": 7.7, "ε2": 14}, "interband_ε2": {"0.5 eV": 56, "0.75 eV": 27, "1 eV": 23, "1.25 eV": 19, "1.5 eV": 15, "2 eV": 14, "3 eV": 11, "5 eV": 9.5}, "colour_CIELAB": {"L*": 71, "a*": -1, "b*": 1, "C*": 2}, "sunlight_absorbed_by_an_opaque_piece_percent": 54, "daylight_through_a_10_nm_film_percent": 31, "width_of_hyperbolic_range_eV": 0.0, "absorption_of_a_small_sphere_in_water_um2_per_um3": {"400 to 700 nm": 13, "700 to 1350 nm": 6.3}, "mean_interband_ε2_from_800_to_2500_nm": 25}, "ground_state": {"method": "r²SCAN", "program": "our DFT code", "energy_above_hull_meV_per_atom": 0, "magnetic_order_without_4f_moments": "none"}, "notes_on_the_results": {"notes": ["The free electrons' plasma energy is 1.58 eV (1.8 along a, 1.4 along b and 1.5 along c). The plasmon is given for light polarised along a, where the crystal conducts best. That polarisation's ε₁ first rises through zero at 1.36 eV, but with an ε₂ of 15 that is too damped to count as a plasmon. The lowest zero that is sharp, or has little loss, is the plasmon at 18.88 eV.", "For light polarised along a, the ε₂ of the transitions between bands is already over 1 at 0.3 eV, the lowest energy that is looked at, so no onset is given. A clear window, in which it stays under 1 just above the plasmon, is looked for only where the plasmon lies under 5 eV.", "At 633 nm, depending on the polarisation, it reflects 42% along a, 39% along b and 44% along c, a contrast of 5 points.", "The absorption of a small sphere of it in water has no strong, clear peak between 0.5 and 5 eV, but rises to 38 μm² per μm³ by 5 eV. The sphere's plasmon needs ε₁ near −3.5 and a small ε₂.", "From 0.41 eV to 1.35 eV, ε₁ is negative for one polarisation and positive for another, and that is the widest of several such stretches. But to count as hyperbolic it has to be larger in size than ε₂ in both, and no such range is 0.05 eV wide. Within that stretch it comes nearest at 0.68 eV, where ε is −20 + 43i along a, 12 + 26i along b and 0.62 + 29i along c."]}, "run_times": {"this_property": ["Our DFT code, r²SCAN single point with independent-particle optics (22 atoms, 240 k-points, 125 empty bands): 22 min on 16 vCPUs (AMD EPYC)."]}}